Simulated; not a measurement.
{"formula": "UCuSn", "space_group": "P6_3/mmc", "property": "magnetic ground state among collinear orders", "method": {"name": "r²SCAN", "program": "dft", "known_error": "On compounds of Ce, Yb and the actinides in our tests, it told rightly whether a magnet has a net moment or is an antiferromagnet in 29 of 41, and gave moments to 30 of 43 that have no magnetic order."}, "notes": ["The moments are spins alone, and a site's is that within a sphere whose radius is about 0.4 of its atom's shortest bond.", "The values with spin–orbit coupling rest on a further run, with no atom moved and the spins started along c. All the others leave it out.", "A partly filled 5f shell has several states in r²SCAN, and a calculation can end in one that is up to 0.1 eV per atom above the lowest, with another gap and another ranking of the magnetic orders. In our tests, r²SCAN's volumes for metals with moments on uranium ran from 4% too small to 7% too large.", "The moments on uranium are the spins alone, without the orbital moment, which opposes the spin and is usually as large or larger. The real moments on uranium, and their order, may be quite different, and in many such metals they vanish.", "DFT can miss strong correlation in the 5f bands of uranium, so the real states at the Fermi level may be quite different.", "r²SCAN can give a metal moments that are too large, or that the real one lacks, and can choose the wrong order."], "caution": "Some of these results are doubtful; see the notes after them.", "structure": {"cell": {"a": 4.559, "c": 7.577}, "sites": [["U", "2a", 0, 0, 0], ["Cu", "2c", "1/3", "2/3", 0.25], ["Sn", "2d", "1/3", "2/3", 0.75]], "relaxed_in": "r²SCAN", "starting_structure": "a calculated one from the Materials Project"}, "values": {"magnetic_order": "antiferromagnetic", "kind_of_order_is_decided_in_this_method": true, "net_moment_μB_per_formula_unit": 0.0, "site_moments_μB": {"U": [2.7, -2.7]}, "with_spin_orbit": {"sizes_of_spin_moments_μB": {"U": 2.54}}, "without_it_on_the_same_k_points": {"sizes_of_spin_moments_μB": {"U": 2.7}}, "list_of_orders": [{"order": "the ground state's order (spins opposed in none of the U–U pairs at 4.00 Å and 2/3 at 4.49 Å)", "energy_meV_per_magnetic_atom": -183}, {"order": "spins opposed in all of the U–U pairs at 4.00 Å and 2/3 at 4.49 Å", "energy_meV_per_magnetic_atom": -130}, {"order": "spins opposed in half of the U–U pairs at 4.00 Å and none at 4.49 Å", "energy_meV_per_magnetic_atom": -129}, {"order": "spins opposed in all of the U–U pairs at 4.00 Å and none at 4.49 Å", "energy_meV_per_magnetic_atom": -119}, {"order": "parallel spins", "energy_meV_per_magnetic_atom": 0}]}, "ground_state": {"method": "r²SCAN", "program": "dft", "energy_above_hull_meV_per_atom": 5}, "notes_on_the_results": {"notes": ["By their coarse meshes of k-points, the list's energies can be several meV off.", "The crystal's relaxation moved far from the starting structure.", "Spins are parallel out to 3.79 Å, and opposed in 2/3 of the U–U pairs at 4.56 Å and in 2/3 at 5.93 Å. The spins form alternating (100) layers, 3.9 Å apart.", "This is the lowest state found from 12 collinear starts. The list's distances and energies, per U, are from rougher runs with fewer k-points, on one structure from earlier in the search, far from the final one. With the two compared states relaxed and with the full k-points, this state lies 204 meV per U below parallel spins.", "A start with parallel spins that is relaxed from this order's structure ends 12.6 meV per U above it. So the larger difference holds a change of structure, and isn't only a coupling of the spins.", "In its magnetic order, a distortion strains the crystal by up to 0.9% and shifts atoms by up to 0.05 Å, which is averaged out in the structure that is given.", "Spin–orbit coupling takes the ground state's density of states at the Fermi level from 0.35 to 0.44 per eV per atom."]}}